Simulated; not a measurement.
{"material": "Ni₃Ga on GaN(10-10)", "family": "contacts to nitride semiconductors", "design": {"semiconductor": "GaN", "face": "(10-10)", "contact": "Ni3Ga"}, "name": "Ni₃Ga on GaN(10-10)", "semiconductor": "GaN", "semiconductor_face": "(10-10)", "contact": "Ni3Ga", "contact_structure": "Cu₃Au type", "contact_space_group": "Pm-3m", "spin": "collinear, started from parallel moments", "terminating_element": null, "segregated_element": null, "method": "Periodic cells of alternating semiconductor and contact, each with two interfaces and its own orientation of the contact, which takes the strain. The learned potential PET-MAD chose each cell's endings and arrangement. Our DFT code then relaxed all but the semiconductor's middle in r²SCAN (PAW, 480 eV). A barrier joins r²SCAN's Fermi level to the bulk's HSE06 band edges through the electrostatic potential in that middle, with spin–orbit coupling in the valence edge. It and the interface energy are means of the cell's two interfaces. The interface energy is against the bulk semiconductor and the strained contact, whose strain energy is r²SCAN's, at the chemical potentials given, which are in the middle of any range that is left free, and against the pure element for any added atoms. What any stress in that crystal adds to their difference is taken out. The comparison with measurements doesn't test that strain energy. The interface energy with no reservoir has each cell at the potentials that favour it least, of those that the two crystals allow. A relaxation has settled once its forces are under 0.12 eV/Å and the next step promises under 0.03 eV, or once they are under 0.35 eV/Å and two steps have gained under 0.03 eV.", "check_against_measurements": {"summary": "This method failed its comparison with measurements on such contacts. Against published electron barriers of 13 contacts on GaN and AlN, it was 1.16 eV off (root mean square), though studies of n-type and p-type layers differ by more than that among themselves. Within one study, the difference between two contacts was 1.00 eV off, which is worse than the 0.42 eV of predicting none. AlGaN₂, BN, most compounds and interface energies are unchecked. That comparison came before the search was made to favour stoichiometric faces, and a rerun of most of its cases was still worse than predicting none. The calculated gaps of GaN and AlN are 3.15 and 5.61 eV, against a measured 3.43 (Liu et al., MRS Proceedings) and 6.02 (Physical Review B 82, 075208, 2010). So these values are this method's, and aren't known to be a real contact's.", "properties": {}}, "notes": ["with one cell, the barrier is that of the arrangement found, and another search could give a different one", "every interface is clean and at 0 K; the search lets the outer 3 to 4 Å of each crystal mix, which for a reactive metal can take up most or all of the contact, as that may be only 11 Å thick", "the search is short and can miss the lowest arrangement, and the barriers have no image lowering or band bending", "the k-mesh is shifted to leave out the zone's centre, so states at a band's very edge aren't sampled; a negative barrier means that the Fermi level lies in the band, and its size is rough", "VASP supplied the band edges' small steps from the k-mesh to the true extrema, and the spin–orbit shift", "in choosing the cells, any more or less N than a stoichiometric face has was priced at whichever end of the semiconductor's range of chemical potentials favours it least"], "electron_barrier_eV": 1.44, "hole_barrier_eV": 1.71, "hse06_band_gap_eV": 3.15, "interface_energy_J_per_m2": 1.69, "interface_energy_with_no_reservoir_J_per_m2": 1.96, "values_are": "means over the cells", "cells_without_a_result": 0, "barrier_standard_error_eV": 0.27, "barrier_standard_error_is": "from the 0.27 eV by which such a contact's cells usually scatter", "chemical_potentials_against_the_elements_eV": {"Ga": -0.56, "N": -0.75, "Ni": -0.19}, "cells": [{"contact_face": "(100)", "contact_strains_percent": [3.8, -4.5], "area_angstrom2": 49.7, "formula": "Ga68N48Ni51", "electron_barrier_eV": 1.44, "hole_barrier_eV": 1.71, "interface_energy_J_per_m2": 1.69, "k_mesh": [6, 4, 1], "largest_force_eV_per_angstrom": 0.098, "relaxation_settled": true, "thickest_mixed_layer_angstrom": 0.0, "contact_atoms": 71, "contact_atoms_over_3.6_angstrom_from_the_semiconductors": 56, "structure_from_the_learned_potential": {"lattice_angstrom": [[0.0, 5.194, 0.0], [-9.565, 0.0, 0.0], [3.196, -0.001, 38.643]], "species": ["Ni", "Ni", "Ni", "Ni", "Ni", "Ni", "Ni", "Ni", "Ni", "Ga", "Ga", "Ga", "Ni", "Ga", "Ni", "Ni", "N", "Ga", "N", "N", "Ga", "Ga", "Ga", "Ga", "Ga", "N", "N", "N", "N", "Ga", "Ga", "N", "N", "Ga", "N", "N", "N", "Ga", "Ga", "Ga", "Ga", "N", "Ga", "N", "Ga", "N", "Ga", "N", "Ga", "N", "Ga", "N", "Ga", "N", "Ga", "N", "Ga", "N", "Ga", "N", "Ga", "N", "Ga", "N", "Ga", "N", "Ga", "N", "Ga", "N", "Ga", "N", "Ga", "N", "Ga", "N", "Ga", "N", "Ga", "N", "Ga", "N", "Ga", "N", "Ga", "N", "Ga", "N", "Ga", "Ga", "Ga", "N", "N", "N", "Ga", "Ga", "N", "N", "Ga", "N", "N", "N", "Ga", "Ga", "N", "Ga", "Ga", "N", "Ga", "Ga", "N", "N", "Ni", "Ga", "Ga", "Ni", "Ni", "Ga", "Ga", "Ni", "Ni", "Ni", "Ni", "Ni", "Ni", "Ni", "Ni", "Ga", "Ni", "Ga", "Ni", "Ga", "Ni", "Ga", "Ni", "Ni", "Ni", "Ni", "Ni", "Ni", "Ni", "Ni", "Ni", "Ga", "Ni", "Ga", "Ni", "Ga", "Ni", "Ga", "Ni", "Ni", "Ni", "Ni", "Ni", "Ni", "Ni", "Ni", "Ni", "Ga", "Ni", "Ga", "Ni", "Ga", "Ni", "Ga", "Ni"], "cartesian_positions_angstrom": [[-8.38, 4.507, -14.064], [-1.213, 4.504, -14.062], [-8.382, 1.919, -14.06], [-1.21, 1.917, -14.058], [-3.593, 2.001, -13.975], [-5.998, 2.007, -13.975], [-6.008, 4.431, -13.972], [-3.586, 4.425, -13.968], [-4.797, 0.552, -12.432], [-0.01, 3.138, -12.387], [-7.168, 0.72, -12.365], [-2.425, 0.711, -12.363], [-0.013, 0.517, -12.287], [-4.795, 3.071, -12.058], [-2.257, 3.327, -12.056], [-7.33, 3.346, -12.053], [-1.628, 3.24, -10.126], [-4.784, 5.234, -10.112], [-7.939, 3.238, -10.122], [-4.784, 3.266, -10.092], [-1.57, 5.16, -10.05], [-7.996, 5.157, -10.042], [-0.002, 2.592, -9.26], [-3.189, 2.595, -9.205], [-6.376, 2.595, -9.202], [-3.182, 0.647, -9.176], [-6.386, 0.647, -9.174], [-0.002, 0.643, -9.164], [-0.001, 3.228, -7.388], [-3.189, 5.187, -7.334], [-6.376, 5.186, -7.332], [-3.191, 3.234, -7.355], [-6.375, 3.234, -7.354], [-0.001, 5.181, -7.318], [-4.783, 0.64, -6.431], [-1.595, 0.639, -6.428], [-7.972, 0.639, -6.428], [-7.975, 2.596, -6.447], [-1.591, 2.596, -6.447], [-4.782, 2.596, -6.434], [-4.782, -0.001, -4.59], [-4.783, 3.238, -4.597], [-1.595, -0.002, -4.588], [-1.593, 3.237, -4.604], [-7.97, -0.002, -4.588], [-7.973, 3.237, -4.604], [-6.377, 2.599, -3.682], [-6.377, 0.642, -3.682], [-3.188, 2.599, -3.682], [-3.188, 0.642, -3.682], [0.0, 2.599, -3.682], [0.0, 0.642, -3.682], [-3.188, 0.002, -1.841], [-3.188, 3.239, -1.841], [0.0, 0.002, -1.841], [0.0, 3.239, -1.841], [-6.377, 0.002, -1.841], [-6.377, 3.239, -1.841], [-4.783, 2.599, -0.92], [-4.783, 0.642, -0.92], [-1.594, 2.599, -0.92], [-1.594, 0.642, -0.92], [-7.971, 2.599, -0.92], [-7.971, 0.642, -0.92], [-1.594, 0.002, 0.92], [-1.594, 3.239, 0.92], [-7.971, 0.002, 0.92], [-7.971, 3.239, 0.92], [-4.783, 0.002, 0.92], [-4.783, 3.239, 0.92], [-3.188, 2.599, 1.841], [-3.188, 0.642, 1.841], [0.0, 2.599, 1.841], [0.0, 0.642, 1.841], [-6.377, 2.599, 1.841], [-6.377, 0.642, 1.841], [0.0, 0.002, 3.682], [0.0, 3.239, 3.682], [-6.377, 0.002, 3.682], [-6.377, 3.239, 3.682], [-3.188, 0.002, 3.682], [-3.188, 3.239, 3.682], [-1.594, 2.597, 4.582], [-1.595, 0.644, 4.594], [-7.967, 2.599, 4.59], [-7.967, 0.642, 4.608], [-4.786, 2.599, 4.591], [-4.787, 0.642, 4.608], [-1.594, 5.195, 6.429], [-7.955, 5.199, 6.451], [-4.798, 5.199, 6.452], [-1.594, 3.239, 6.42], [-7.956, 3.243, 6.431], [-4.796, 3.243, 6.432], [-9.555, 2.594, 7.306], [-3.197, 2.594, 7.308], [-3.191, 0.642, 7.345], [-9.563, 0.642, 7.344], [-6.376, 2.601, 7.365], [-6.377, 0.641, 7.422], [-9.56, 3.251, 9.146], [-3.192, 3.251, 9.148], [-0.003, 5.198, 9.188], [-3.185, 5.198, 9.188], [-6.377, 3.258, 9.212], [-6.377, 5.217, 9.304], [-1.592, 2.546, 9.96], [-1.594, 0.639, 10.059], [-7.993, 2.63, 10.116], [-4.76, 2.632, 10.118], [-4.743, 0.668, 10.154], [-8.01, 0.667, 10.156], [-1.594, 0.822, 12.015], [-4.202, 0.522, 12.072], [-8.56, 0.524, 12.072], [-8.73, 3.149, 12.355], [-4.039, 3.149, 12.358], [-6.383, 3.207, 12.388], [-1.603, 3.331, 12.382], [-0.386, 4.635, 13.92], [-2.817, 4.633, 13.922], [-2.798, 1.882, 13.975], [-5.19, 1.814, 13.992], [-7.58, 1.816, 13.992], [-0.406, 1.886, 13.978], [-7.569, 4.553, 13.99], [-5.199, 4.551, 13.994], [-1.602, 3.252, 15.691], [-1.601, 0.629, 15.762], [-8.781, 0.619, 15.796], [-8.786, 3.225, 15.724], [-6.385, 3.192, 15.744], [-6.385, 0.595, 15.773], [-3.988, 0.619, 15.796], [-3.983, 3.222, 15.724], [-2.793, 4.506, 17.523], [-0.41, 4.507, 17.523], [-0.412, 1.938, 17.517], [-7.582, 1.925, 17.523], [-7.581, 4.496, 17.528], [-5.187, 4.496, 17.526], [-5.186, 1.924, 17.523], [-2.79, 1.939, 17.517], [-1.601, 3.219, 19.313], [-1.601, 0.624, 19.293], [-8.78, 0.621, 19.287], [-8.782, 3.215, 19.305], [-6.384, 3.211, 19.306], [-6.384, 0.616, 19.285], [-3.988, 0.621, 19.287], [-3.985, 3.215, 19.305], [-2.794, 4.526, 21.081], [-0.408, 4.526, 21.081], [-0.409, 1.906, 21.083], [-7.583, 1.908, 21.063], [-7.584, 4.519, 21.062], [-5.183, 4.52, 21.061], [-5.184, 1.908, 21.063], [-2.792, 1.907, 21.083], [-1.6, 3.223, 22.834], [-1.6, 0.619, 22.919], [-8.792, 0.613, 22.86], [-8.775, 3.21, 22.83], [-6.383, 3.219, 22.805], [-6.384, 0.618, 22.823], [-3.974, 0.615, 22.858], [-3.991, 3.212, 22.829]]}, "structure_relaxed_in_r2scan": {"lattice_angstrom": [[0.0, 5.194, 0.0], [-9.565, 0.0, 0.0], [3.195, 0.006, 38.655]], "species": ["Ni", "Ni", "Ni", "Ni", "Ni", "Ni", "Ni", "Ni", "Ni", "Ga", "Ga", "Ga", "Ni", "Ga", "Ni", "Ni", "N", "Ga", "N", "N", "Ga", "Ga", "Ga", "Ga", "Ga", "N", "N", "N", "N", "Ga", "Ga", "N", "N", "Ga", "N", "N", "N", "Ga", "Ga", "Ga", "Ga", "N", "Ga", "N", "Ga", "N", "Ga", "N", "Ga", "N", "Ga", "N", "Ga", "N", "Ga", "N", "Ga", "N", "Ga", "N", "Ga", "N", "Ga", "N", "Ga", "N", "Ga", "N", "Ga", "N", "Ga", "N", "Ga", "N", "Ga", "N", "Ga", "N", "Ga", "N", "Ga", "N", "Ga", "N", "Ga", "N", "Ga", "N", "Ga", "Ga", "Ga", "N", "N", "N", "Ga", "Ga", "N", "N", "Ga", "N", "N", "N", "Ga", "Ga", "N", "Ga", "Ga", "N", "Ga", "Ga", "N", "N", "Ni", "Ga", "Ga", "Ni", "Ni", "Ga", "Ga", "Ni", "Ni", "Ni", "Ni", "Ni", "Ni", "Ni", "Ni", "Ga", "Ni", "Ga", "Ni", "Ga", "Ni", "Ga", "Ni", "Ni", "Ni", "Ni", "Ni", "Ni", "Ni", "Ni", "Ni", "Ga", "Ni", "Ga", "Ni", "Ga", "Ni", "Ga", "Ni", "Ni", "Ni", "Ni", "Ni", "Ni", "Ni", "Ni", "Ni", "Ga", "Ni", "Ga", "Ni", "Ga", "Ni", "Ga", "Ni"], "cartesian_positions_angstrom": [[-8.378, 4.486, -14.108], [-1.215, 4.484, -14.107], [-8.378, 1.905, -14.094], [-1.213, 1.902, -14.092], [-3.591, 2.028, -13.952], [-6.0, 2.033, -13.951], [-6.014, 4.422, -13.968], [-3.578, 4.416, -13.965], [-4.796, 0.555, -12.435], [-0.012, 3.106, -12.439], [-7.192, 0.717, -12.382], [-2.402, 0.711, -12.38], [-0.014, 0.476, -12.322], [-4.796, 3.099, -12.038], [-2.231, 3.342, -12.048], [-7.359, 3.355, -12.047], [-1.627, 3.256, -10.097], [-4.783, 5.24, -10.108], [-7.939, 3.256, -10.092], [-4.784, 3.275, -10.064], [-1.578, 5.173, -10.07], [-7.987, 5.172, -10.065], [-0.001, 2.609, -9.258], [-3.189, 2.604, -9.199], [-6.377, 2.604, -9.197], [-3.182, 0.659, -9.169], [-6.384, 0.659, -9.168], [-0.001, 0.66, -9.172], [-0.001, 3.234, -7.379], [-3.19, 5.19, -7.34], [-6.376, 5.19, -7.339], [-3.191, 3.24, -7.341], [-6.374, 3.24, -7.34], [-0.001, 5.185, -7.334], [-4.783, 0.644, -6.427], [-1.593, 0.643, -6.429], [-7.974, 0.643, -6.429], [-7.976, 2.599, -6.447], [-1.59, 2.599, -6.447], [-4.783, 2.599, -6.433], [-4.783, -0.001, -4.595], [-4.783, 3.239, -4.59], [-1.594, -0.001, -4.596], [-1.592, 3.238, -4.599], [-7.971, -0.001, -4.596], [-7.973, 3.238, -4.599], [-6.377, 2.599, -3.682], [-6.377, 0.642, -3.682], [-3.188, 2.599, -3.682], [-3.188, 0.642, -3.682], [0.0, 2.599, -3.682], [0.0, 0.642, -3.682], [-3.188, 0.002, -1.841], [-3.188, 3.239, -1.841], [0.0, 0.002, -1.841], [0.0, 3.239, -1.841], [-6.377, 0.002, -1.841], [-6.377, 3.239, -1.841], [-4.783, 2.599, -0.92], [-4.783, 0.642, -0.92], [-1.594, 2.599, -0.92], [-1.594, 0.642, -0.92], [-7.971, 2.599, -0.92], [-7.971, 0.642, -0.92], [-1.594, 0.002, 0.92], [-1.594, 3.239, 0.92], [-7.971, 0.002, 0.92], [-7.971, 3.239, 0.92], [-4.783, 0.002, 0.92], [-4.783, 3.239, 0.92], [-3.188, 2.599, 1.841], [-3.188, 0.642, 1.841], [0.0, 2.599, 1.841], [0.0, 0.642, 1.841], [-6.377, 2.599, 1.841], [-6.377, 0.642, 1.841], [0.0, 0.002, 3.682], [0.0, 3.239, 3.682], [-6.377, 0.002, 3.682], [-6.377, 3.239, 3.682], [-3.188, 0.002, 3.682], [-3.188, 3.239, 3.682], [-1.594, 2.597, 4.591], [-1.594, 0.644, 4.591], [-7.968, 2.597, 4.596], [-7.967, 0.641, 4.603], [-4.786, 2.597, 4.596], [-4.787, 0.641, 4.603], [-1.594, 5.199, 6.433], [-7.957, 5.201, 6.452], [-4.797, 5.201, 6.453], [-1.594, 3.244, 6.423], [-7.96, 3.245, 6.428], [-4.794, 3.245, 6.428], [-9.556, 2.597, 7.32], [-3.198, 2.597, 7.32], [-3.193, 0.648, 7.338], [-9.561, 0.648, 7.337], [-6.377, 2.601, 7.363], [-6.377, 0.645, 7.41], [-9.558, 3.264, 9.149], [-3.196, 3.263, 9.15], [-0.005, 5.209, 9.191], [-3.184, 5.209, 9.192], [-6.377, 3.263, 9.195], [-6.378, 5.217, 9.296], [-1.594, 2.561, 9.982], [-1.594, 0.658, 10.038], [-7.984, 2.638, 10.125], [-4.771, 2.638, 10.125], [-4.748, 0.671, 10.146], [-8.007, 0.67, 10.146], [-1.595, 0.789, 12.025], [-4.229, 0.525, 12.07], [-8.532, 0.525, 12.069], [-8.726, 3.136, 12.365], [-4.041, 3.137, 12.367], [-6.383, 3.179, 12.374], [-1.6, 3.314, 12.399], [-0.378, 4.65, 13.906], [-2.822, 4.65, 13.905], [-2.799, 1.869, 13.981], [-5.191, 1.792, 14.001], [-7.576, 1.792, 14.002], [-0.402, 1.87, 13.983], [-7.565, 4.548, 13.987], [-5.202, 4.549, 13.986], [-1.601, 3.258, 15.662], [-1.601, 0.622, 15.762], [-8.784, 0.607, 15.8], [-8.782, 3.221, 15.713], [-6.383, 3.185, 15.738], [-6.383, 0.58, 15.777], [-3.983, 0.606, 15.8], [-3.985, 3.22, 15.712], [-2.79, 4.496, 17.52], [-0.411, 4.497, 17.52], [-0.413, 1.943, 17.508], [-7.58, 1.923, 17.519], [-7.579, 4.484, 17.528], [-5.188, 4.484, 17.527], [-5.187, 1.923, 17.519], [-2.788, 1.943, 17.508], [-1.601, 3.217, 19.316], [-1.601, 0.621, 19.288], [-8.78, 0.616, 19.281], [-8.786, 3.211, 19.307], [-6.383, 3.206, 19.314], [-6.383, 0.61, 19.288], [-3.986, 0.617, 19.28], [-3.981, 3.211, 19.307], [-2.791, 4.533, 21.088], [-0.41, 4.533, 21.088], [-0.412, 1.9, 21.084], [-7.587, 1.899, 21.065], [-7.587, 4.518, 21.069], [-5.18, 4.519, 21.069], [-5.18, 1.9, 21.065], [-2.79, 1.9, 21.084], [-1.601, 3.224, 22.841], [-1.6, 0.632, 22.958], [-8.802, 0.616, 22.866], [-8.786, 3.203, 22.828], [-6.384, 3.204, 22.796], [-6.384, 0.612, 22.818], [-3.964, 0.618, 22.865], [-3.981, 3.205, 22.826]]}}], "notes_on_the_results": {"notes": ["the search could add or remove atoms at the chemical potentials given, as if from a reservoir, and the interface energy includes what that gained; had the two crystals been their only source, with pure elements left over, the same cells would give 1.96 J/m², or less if those elements reacted in turn", "the learned potential has no spin; in r²SCAN the moments were started parallel, and some may have turned over; no other start was tried, though another order may lie lower, and the real crystal may be antiferromagnetic or nonmagnetic"]}, "run_times": ["structure search with the learned potential PET-MAD (167 atoms): 642 s on 16 vCPUs (Intel Xeon).", "r²SCAN relaxation in our DFT code (167 atoms): 686 s on 16 vCPUs (Intel Xeon).", "r²SCAN single point in our DFT code (167 atoms): 5,555 s on 60 vCPUs (AMD EPYC).", "r²SCAN relaxation of the bulk contact, strained and unstrained, in our DFT code (4 atoms): 158 s on 4 vCPUs (Intel Xeon)."]}